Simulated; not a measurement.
{"formula": "Mg(OH)2", "space_group": "P-3m1", "property": "the optical frequencies, with the atoms that move in each", "method": {"name": "lattice dynamics at Γ, starting from the crystal as relaxed in optB88-vdW", "program": "VASP 6.6.1", "run_in": "optB88-vdW", "as_run": ["VASP calculated the vibrations at Γ from displacements in optB88-vdW, for the relaxed crystal."], "in_general": "The harmonic frequencies at the zone centre of the primitive cell are calculated in the ground state's own method and magnetic order, for a metal or an insulator. They leave out the longitudinal shift, anharmonicity and the rest of the zone, so they can't show that a crystal is stable. Against 15 or more crystals' measurements, r²SCAN's and HSE06's highest frequency was typically 2 or 3% off, more if soft. Our DFT code gives the force constants, or VASP the forces on displaced atoms, from which our own scripts take them. The scripts impose the crystal's symmetry and the acoustic sum rule, and find the modes."}, "notes": ["VASP calculated the vibrations at Γ from displacements in optB88-vdW, for the relaxed crystal."], "values": {"lowest_optical_vibration_at_Γ_in_cm⁻¹": 279, "highest_vibration_at_Γ_without_the_longitudinal_shift_in_cm⁻¹": 3677}, "structure": {"cell": {"a": 3.164, "c": 4.699}, "sites": [["Mg", "1a", 0, 0, 0], ["O", "2d", "1/3", "2/3", 0.2216], ["H", "2d", "1/3", "2/3", 0.4279]], "relaxed_in": "optB88-vdW", "starting_structure": "a measured one from the Crystallography Open Database"}, "notes_on_the_results": {"notes": ["Optical vibrations at Γ in cm⁻¹, each with the element that has the largest share of its kinetic energy: 279 (×2, 99% O), 363 (×2, 58% Mg), 405 (×2, 91% H), 449 (94% O), 476 (58% Mg), 816 (×2, 99% H), 3638 (94% H), 3677 (94% H). In a polar crystal these are the transverse frequencies.", "Each element's frequency in cm⁻¹, if one of its atoms moved in every primitive cell, all in step, with the other atoms held, as a root mean square over sites and directions: Mg 310, O 593 and H 2116. That leaves out the forces between an atom and its own copies, the nearest 3.2 Å away, so an atom that moved alone could be far faster. The root mean square of all the frequencies at Γ, with the three acoustic ones as zero, is 1397 cm⁻¹."]}, "run_times": {"this_calculation": ["VASP, optB88-vdW forces in one displaced cell for Γ phonons, 6 runs (5 atoms, 245 k-points): 22 to 46 s each on 16 vCPUs, summing to 3.4 min."]}}